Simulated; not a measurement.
{"formula": "V4O7", "space_group": "P-1", "property": "sound speeds, the Debye temperature, and rough estimates of the thermal conductivity", "method": {"name": "Christoffel's equation for sound, starting from the crystal as relaxed in PBEsol", "program": "dft", "run_in": "PBEsol", "by_quantity": ["Debye temperature, longitudinal speed of sound, transverse speed of sound: PBEsol, from the elastic constants"], "in_general": "The elastic constants, from strained cells in the ground state's own method, give the speeds and the Debye temperature. Cahill's model gives the conductivity of a glass, and Slack's formula a rough one for the crystal, with no scattering calculated and the anharmonicity guessed from Poisson's ratio. In our test on 51 measured crystals, with r²SCAN's elastic constants, Slack's was typically off by a factor of 2.6, either way. The ground state's own program gives the stresses. Our own scripts fit the elastic constants to them, and apply the published formulas.", "caveats": ["The ground state's runs didn't search the filling of the open d or f shell, so a state of lower energy, perhaps with a gap, may have been missed."]}, "values": {"longitudinal_sound_speed_of_a_polycrystal_in_km/s": 8.37, "shear_sound_speed_of_a_polycrystal_in_km/s": 4.31, "Debye_mean_of_the_sound_speeds_in_km/s": 4.81, "highest_sound_speed_in_any_direction_in_km/s": 8.82, "lowest_sound_speed_in_any_direction_in_km/s": 3.48, "acoustic_impedance_of_a_polycrystal_in_MRayl": 40.5, "Debye_temperature_from_the_elastic_constants_in_K": 668, "least_lattice_thermal_conductivity_at_300_K_by_Cahill's_model_in_W/(m_K)": 1.49, "lattice_thermal_conductivity_at_300_K_by_Slack's_formula_in_W/(m_K)": null}, "structure": {"cell": {"a": 5.484, "b": 6.722, "c": 6.973, "alpha": 64.33, "beta": 70.52, "gamma": 75}, "sites": [["V", "2i", 0.1798, 0.1036, 0.2593], ["V", "2i", 0.1863, 0.0921, 0.7622], ["V", "2i", 0.2823, 0.6293, 0.5838], ["V", "2i", 0.2903, 0.6293, 0.081], ["O", "2i", 0.0272, 0.172, 0.0192], ["O", "2i", 0.0836, 0.3905, 0.257], ["O", "2i", 0.1704, 0.7755, 0.2978], ["O", "2i", 0.2062, 0.9469, 0.5647], ["O", "2i", 0.3543, 0.3337, 0.5914], ["O", "2i", 0.3999, 0.5331, 0.8391], ["O", "2i", 0.4715, 0.8971, 0.8619]], "relaxed_in": "PBEsol", "starting_structure": "a measured one from the Crystallography Open Database"}, "notes_on_the_results": {"notes": ["Sound, from the elastic constants by the DFT code's PBEsol: in a polycrystal 8.37 km/s lengthwise and 4.31 in shear, from a bulk modulus of 219 GPa, a shear modulus of 90.1 GPa and a density of 4.85 g/cm³. Its acoustic impedance is 40.5 MRayl.", "The three waves' speeds in km/s are 7.96, 4.89 and 4.15 along a; 8.30, 4.63 and 4.05 along b; 8.54, 4.57 and 3.67 along c. Over all directions they range from 3.48 to 8.82.", "Debye temperature: 668 K, from a mean speed of 4.81 km/s, which is over the single crystal's directions and weights the slowest waves most.", "Cahill's model gives 1.49 W/(m K) at 300 K for the conductivity that its lattice would have as a glass, which is roughly the least that it could have.", "In PBEsol it is a metal, whose electrons carry and scatter heat, so Slack's estimate is left out."]}, "run_times": {"this_calculation": ["PBEsol relaxation in a fixed cell for the elastic constants, 13 runs (22 atoms, 576 k-points, spin-polarised): from 2.8 min (5 steps) to 9.6 min (7 steps) on 16 vCPUs, summing to 81 min."]}}